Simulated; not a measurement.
{"formula": "Mo2Zn2Al7", "space_group": "C2/m", "property": "orbital make-up of the electronic states", "method": {"name": "r²SCAN, with Löwdin's projections of the states", "program": "our DFT code", "known_error": "In our tests on 61 crystals, our DFT code and VASP agreed within 0.05 eV on a centre and 1 point on a share nine times in ten, but another choice of orbitals often changes a share by 10 to 60% of itself, and typically moves a centre by 0.1 eV, or by 0.3 for an early metal's d and 0.7 for a metal's p."}, "notes": ["Our DFT code projects the states on free atoms' orbitals, made orthogonal by Löwdin's method, and our own script averages over energy, so counts and shares are approximate.", "A shell's centre is the mean energy of the middle 80% of its filled states, over all its element's atoms, and its marks are the means around their 10% and 90% points. Its count includes its share of the bonds, so a formally empty shell has one too.", "In our tests against measurement (in arXiv:1505.05245 and arXiv:2007.11150), r²SCAN put the d states of Zn and Cd 1.6 to 3.2 eV too high.", "Energies are from the Fermi level, and states are counted down to −17 eV. A shell may have gaps between its marks, so its centre is a mean and needn't be a level. Weight in a distant band can pull a mark far out, and the centre too.", "Densities of states are of both spins, and are converged to about 5%, except beside narrow peaks and in dips. Those at the Fermi level are averaged over about 0.1 eV, so beside a steep edge they take in its tail.", "The rest of the states lies in shells that aren't named, such as most elements' outer s, or in no orbital, as between the atoms. Most metals' empty p shells aren't projected on, so their neighbours' counts and shares take in part of that weight."], "values": {"filled_shells": {"Mo 4d": {"electrons_per_atom": 5.9, "centre_eV": -2.51, "lower_mark_eV": -5.3, "upper_mark_eV": -0.8}, "Zn 3d": {"electrons_per_atom": 9.9, "centre_eV": -8.15, "lower_mark_eV": -8.4, "upper_mark_eV": -7.7}, "Al 3p": {"electrons_per_atom": 2.2, "centre_eV": -4.17, "lower_mark_eV": -8.4, "upper_mark_eV": -1.4}}, "states_at_the_fermi_level_per_eV_per_atom": 0.37, "mean_states_per_eV_per_atom_in_ranges_from_the_fermi_level": {"−1.5 to 0 eV": 0.32, "−0.3 to 0 eV": 0.26, "0 to 0.3 eV": 0.37, "0 to 1.5 eV": 0.41}, "shares_at_the_fermi_level_percent": {"Mo 4d": 48, "Al 3p": 37, "Zn 3d": 1, "the rest": 13}, "states_at_the_fermi_level_per_eV_per_atom_of_its_element": {"Mo 4d": 0.97, "Zn 3d": 0.018, "Al 3p": 0.22}}, "structure": {"cell": {"a": 6.688, "b": 8.314, "c": 6.601, "beta": 110.25}, "sites": [["Mo", "4i", 0.3992, 0, 0.7005], ["Zn", "4g", 0, 0.2718, 0], ["Al", "2c", 0, 0, 0.5], ["Al", "4i", 0.1951, 0, 0.9762], ["Al", "8j", 0.1997, 0.3055, 0.6588]], "relaxed_in": "r²SCAN", "starting_structure": "a calculated one from the Alexandria database"}, "ground_state": {"method": "r²SCAN", "program": "our DFT code", "energy_above_hull_meV_per_atom": 79, "magnetic_order": "none"}, "notes_on_the_results": {"notes": ["Within 1.5 eV of the Fermi level the density of states, per eV and atom and averaged over about 0.1 eV, is highest (0.54) at +0.75 eV. Within 1.5 eV of the Fermi level it is lowest (0.18) at −0.35 eV."]}, "run_times": {"this_property": ["Our DFT code, r²SCAN single point with density of states (11 atoms, 294 k-points, 1,859-point k-mesh for the density of states): 32 s on 16 vCPUs (AMD EPYC)."]}}